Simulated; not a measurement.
{"material": "CuZn(110) on B-ended NbB₂(0001) (aluminium diboride structure)", "family": "metal films on borides", "design": {"metal": "CuZn(110)", "substrate": "NbB2(0001):B"}, "interface": "CuZn(110) on B-ended NbB₂(0001) (aluminium diboride structure)", "metal_structure": "caesium chloride", "model": "A clean film on a clean face, at 0 K. It is strained to a common cell with at least six of its atoms to a layer, and never to a smaller one or a multiple of that, even where the two lattices match, so it usually meets the face at many different sites. The work of adhesion is the work to part them, or twice the metal's surface energy if that is less. The contact angle follows from it by the Young–Dupré equation.", "method": "r²SCAN+rVV10 with PAW at 450 eV, in the DFT code. The learned potential PET-MAD searched for the face's reconstruction and the film's placing, and DFT relaxed the lowest that it found, with the ceramic's lower half held and the film's outer layers rigid. There is no dipole correction. Each material's crystal and surface energy, and an insulator's band edges, were calculated once beforehand, and aren't among this design's timed runs.", "check_against_measurements": {"summary": "The work of adhesion was compared with published wetting, mostly read at second hand (Samsonov 1973, Passerone 2006 and 2007, and others). Nearly all is of liquid drops, whose works were divided by 0.78, the median ratio of the liquids' measured tensions to the calculated surface energies. On 18 pairs, changes were 1.21 J/m² off, against 1.36 for predicting none. All 18 were calculated to wet fully, though 13 were measured at over 90°, perhaps on oxidised faces. Each value is then twice the metal's surface energy, whatever the substrate. With one disputed pair, Cu on TiB₂, the method is no better than predicting no change. The height is unchecked. Those pairs are all on TiB₂, ZrB₂ and HfB₂, so the other borides are unchecked, as are films of Sb, Bi and compounds.", "properties": {"work of adhesion": {"bar": "missed, with an error in a change of 1.21 J/m² where at most 0.45 was allowed, and 55% of signs right where 80% were needed", "least_change_taken_as_resolved": "1.3 J/m²"}}}, "warnings": ["The film is perfectly ordered, and none of its elements is let gather at a face. Its contact angle is only formal."], "work_of_adhesion_J_per_m2": 2.86, "work_to_part_J_per_m2": 2.86, "work_to_part_before_sides_relax_J_per_m2": 3.14, "work_to_part_by_PET_MAD_J_per_m2": 2.14, "given_back_as_sides_relax_J_per_m2": {"film": 0.2, "ceramic": 0.08}, "contact_angle_degrees": 40, "metal_surface_energy_J_per_m2": 1.61, "ceramic_surface_energy_mean_of_both_faces_J_per_m2": 3.32, "first_layer_above_highest_ceramic_atom_angstrom": 1.91, "first_layer_to_nearest_ceramic_atom": {"Cu–B": {"least_angstrom": 2.09, "mean_angstrom": 2.17, "film_atoms": 8, "film_atoms_near_the_least": 8, "near_means_within_angstrom": 0.35}, "Cu–Nb": {"least_angstrom": 2.92, "mean_angstrom": 3.83, "film_atoms": 8, "film_atoms_near_the_least": 1, "near_means_within_angstrom": 0.35}, "Zn–B": {"least_angstrom": 2.17, "mean_angstrom": 2.24, "film_atoms": 8, "film_atoms_near_the_least": 8, "near_means_within_angstrom": 0.35}, "Zn–Nb": {"least_angstrom": 3.87, "mean_angstrom": 3.97, "film_atoms": 8, "film_atoms_near_the_least": 8, "near_means_within_angstrom": 0.35}}, "in_the_top_angstrom_of_a_cell_of_the_bare_face": "2 B", "area_angstrom2": 91.5, "film_principal_strains": [0.0106, -0.0522], "angle_as_laid_between_film_shortest_in_plane_bond_and_face_shortest_repeat_degrees": 7.6, "k_mesh": [3, 3, 1], "crystals": ["CuZn is indexed in Pm-3m, with a = 2.906 Å, as DFT relaxed it. It started from the Crystallography Open Database's entry 9008814, which PET-MAD relaxed first."], "structure_relaxed_by_PET_MAD": {"cell_angstrom": [[6.199, 5.369, 0.0], [-7.749, 8.053, 0.0], [0.0, 0.0, 27.478]], "elements": ["B", "B", "B", "B", "B", "B", "B", "B", "B", "B", "B", "B", "B", "B", "B", "B", "B", "B", "B", "B", "B", "B", "Nb", "Nb", "Nb", "Nb", "Nb", "Nb", "Nb", "Nb", "Nb", "Nb", "Nb", "B", "B", "B", "B", "B", "B", "B", "B", "B", "B", "B", "B", "B", "B", "B", "B", "B", "B", "B", "B", "B", "B", "Nb", "Nb", "Nb", "Nb", "Nb", "Nb", "Nb", "Nb", "Nb", "Nb", "Nb", "B", "B", "B", "B", "B", "B", "B", "B", "B", "B", "B", "B", "B", "B", "B", "B", "B", "B", "B", "B", "B", "B", "Nb", "Nb", "Nb", "Nb", "Nb", "Nb", "Nb", "Nb", "Nb", "Nb", "Nb", "Zn", "Zn", "Zn", "Zn", "Zn", "Zn", "Zn", "Zn", "Cu", "Cu", "Cu", "Cu", "Cu", "Cu", "Cu", "Cu", "Zn", "Zn", "Zn", "Zn", "Zn", "Zn", "Zn", "Zn", "Cu", "Cu", "Cu", "Cu", "Cu", "Cu", "Cu", "Cu", "Zn", "Zn", "Zn", "Zn", "Zn", "Zn", "Zn", "Zn", "Cu", "Cu", "Cu", "Cu", "Cu", "Cu", "Cu", "Cu", "Zn", "Zn", "Zn", "Zn", "Zn", "Zn", "Zn", "Zn", "Cu", "Cu", "Cu", "Cu", "Cu", "Cu", "Cu", "Cu"], "positions_angstrom": [[-4.641, 6.261, 13.707], [-3.109, 8.946, 13.6], [-3.093, 3.596, 13.759], [-1.569, 6.24, 13.656], [0.004, 8.949, 13.733], [4.659, 6.281, 13.664], [-0.003, 3.58, 13.735], [1.509, 6.263, 13.699], [-1.516, 11.649, 13.713], [-6.198, 8.952, 13.613], [3.111, 3.548, 13.663], [-3.106, 7.163, 13.698], [-1.556, 9.838, 13.75], [-1.553, 4.472, 13.607], [-0.033, 7.14, 13.716], [1.559, 9.844, 13.606], [-0.002, 1.789, 13.728], [1.538, 4.453, 13.659], [3.088, 7.186, 13.664], [-6.177, 7.184, 13.659], [-4.658, 9.826, 13.754], [4.69, 4.468, 13.705], [-4.651, 8.052, 11.992], [-3.093, 10.738, 12.009], [-3.098, 5.371, 11.991], [-1.554, 8.061, 12.01], [0.005, 10.732, 12.011], [-1.545, 2.683, 12.004], [-0.004, 5.373, 12.005], [1.546, 8.056, 12.009], [0.006, -0.003, 12.007], [1.547, 2.687, 12.003], [3.101, 5.37, 12.009], [-4.653, 6.263, 10.339], [-3.098, 8.95, 10.335], [-3.102, 3.578, 10.344], [-1.547, 6.267, 10.338], [-0.001, 8.95, 10.343], [4.649, 6.263, 10.336], [-0.001, 3.58, 10.341], [1.551, 6.263, 10.338], [-1.552, 11.632, 10.342], [-6.201, 8.948, 10.335], [3.099, 3.58, 10.34], [-3.098, 7.16, 10.339], [-1.549, 9.842, 10.343], [-1.55, 4.474, 10.335], [0.002, 7.16, 10.342], [1.547, 9.841, 10.335], [-0.001, 1.789, 10.341], [1.55, 4.475, 10.335], [3.1, 7.158, 10.339], [-6.204, 7.156, 10.338], [-4.649, 9.844, 10.344], [4.648, 4.474, 10.338], [-4.65, 8.053, 8.665], [-3.1, 10.738, 8.665], [-3.1, 5.369, 8.665], [-1.55, 8.053, 8.665], [0.0, 10.738, 8.665], [-1.55, 2.684, 8.665], [0.0, 5.369, 8.665], [1.55, 8.053, 8.665], [0.0, 0.0, 8.665], [1.55, 2.684, 8.665], [3.1, 5.369, 8.665], [-4.65, 6.264, 6.991], [-3.1, 8.948, 6.991], [-3.1, 3.579, 6.991], [-1.55, 6.264, 6.991], [-0.0, 8.948, 6.991], [4.649, 6.264, 6.991], [-0.0, 3.579, 6.991], [1.549, 6.264, 6.991], [-1.55, 11.632, 6.991], [-6.2, 8.948, 6.991], [3.099, 3.579, 6.991], [-3.099, 7.159, 6.991], [-1.549, 9.843, 6.991], [-1.549, 4.474, 6.991], [0.001, 7.159, 6.991], [1.55, 9.843, 6.991], [0.001, 1.79, 6.991], [1.55, 4.474, 6.991], [3.1, 7.159, 6.991], [-6.199, 7.159, 6.991], [-4.649, 9.843, 6.991], [4.65, 4.474, 6.991], [-4.649, 8.054, 5.5], [-3.1, 10.738, 5.5], [-3.1, 5.369, 5.5], [-1.55, 8.054, 5.5], [0.0, 10.738, 5.5], [-1.55, 2.685, 5.5], [0.0, 5.369, 5.5], [1.55, 8.054, 5.5], [0.0, 0.0, 5.5], [1.55, 2.685, 5.5], [3.1, 5.369, 5.5], [3.589, 7.63, 15.822], [6.907, 10.321, 15.779], [1.797, 9.701, 15.753], [4.804, 12.329, 15.734], [-0.072, 11.796, 15.73], [2.933, 14.428, 15.75], [-2.205, 13.796, 15.76], [1.133, 16.494, 15.818], [6.227, 8.032, 15.734], [3.101, 5.359, 15.001], [4.347, 9.93, 15.671], [1.014, 7.34, 15.646], [2.363, 12.068, 15.704], [-0.733, 9.376, 15.747], [0.369, 14.196, 15.665], [-2.479, 11.406, 15.657], [5.259, 9.053, 17.825], [2.197, 6.317, 17.718], [3.341, 11.036, 17.784], [0.237, 8.367, 17.823], [1.383, 13.093, 17.785], [-1.702, 10.386, 17.827], [-0.529, 15.07, 17.821], [-3.673, 12.439, 17.713], [4.702, 6.722, 17.878], [7.778, 9.344, 17.88], [2.726, 8.692, 17.852], [5.878, 11.385, 17.796], [0.808, 10.73, 17.796], [3.919, 13.395, 17.797], [-1.158, 12.739, 17.787], [2.009, 15.434, 17.847], [3.73, 7.709, 19.923], [6.83, 10.394, 19.923], [1.793, 9.722, 19.923], [4.893, 12.407, 19.923], [-0.144, 11.736, 19.923], [2.955, 14.42, 19.923], [-2.082, 13.749, 19.923], [1.018, 16.434, 19.923], [6.249, 8.044, 19.923], [3.149, 5.36, 19.923], [4.312, 10.058, 19.923], [1.212, 7.373, 19.923], [2.374, 12.071, 19.923], [-0.726, 9.387, 19.923], [0.437, 14.084, 19.923], [-2.663, 11.4, 19.923], [5.28, 9.051, 21.978], [2.18, 6.367, 21.978], [3.343, 11.065, 21.978], [0.243, 8.38, 21.978], [1.406, 13.078, 21.978], [-1.694, 10.394, 21.978], [-0.532, 15.091, 21.978], [-3.632, 12.407, 21.978], [4.699, 6.702, 21.978], [7.799, 9.387, 21.978], [2.762, 8.716, 21.978], [5.861, 11.4, 21.978], [0.824, 10.729, 21.978], [3.924, 13.413, 21.978], [-1.113, 12.742, 21.978], [1.987, 15.427, 21.978]]}, "structure_relaxed_by_DFT": {"cell_angstrom": [[6.199, 5.369, 0.0], [-7.749, 8.053, 0.0], [0.0, 0.0, 27.478]], "elements": ["B", "B", "B", "B", "B", "B", "B", "B", "B", "B", "B", "B", "B", "B", "B", "B", "B", "B", "B", "B", "B", "B", "Nb", "Nb", "Nb", "Nb", "Nb", "Nb", "Nb", "Nb", "Nb", "Nb", "Nb", "B", "B", "B", "B", "B", "B", "B", "B", "B", "B", "B", "B", "B", "B", "B", "B", "B", "B", "B", "B", "B", "B", "Nb", "Nb", "Nb", "Nb", "Nb", "Nb", "Nb", "Nb", "Nb", "Nb", "Nb", "B", "B", "B", "B", "B", "B", "B", "B", "B", "B", "B", "B", "B", "B", "B", "B", "B", "B", "B", "B", "B", "B", "Nb", "Nb", "Nb", "Nb", "Nb", "Nb", "Nb", "Nb", "Nb", "Nb", "Nb", "Zn", "Zn", "Zn", "Zn", "Zn", "Zn", "Zn", "Zn", "Cu", "Cu", "Cu", "Cu", "Cu", "Cu", "Cu", "Cu", "Zn", "Zn", "Zn", "Zn", "Zn", "Zn", "Zn", "Zn", "Cu", "Cu", "Cu", "Cu", "Cu", "Cu", "Cu", "Cu", "Zn", "Zn", "Zn", "Zn", "Zn", "Zn", "Zn", "Zn", "Cu", "Cu", "Cu", "Cu", "Cu", "Cu", "Cu", "Cu", "Zn", "Zn", "Zn", "Zn", "Zn", "Zn", "Zn", "Zn", "Cu", "Cu", "Cu", "Cu", "Cu", "Cu", "Cu", "Cu"], "positions_angstrom": [[-4.636, 6.266, 13.664], [-3.113, 8.942, 13.561], [-3.091, 3.599, 13.75], [-1.572, 6.245, 13.613], [-0.004, 8.958, 13.694], [4.67, 6.274, 13.626], [-0.009, 3.574, 13.727], [1.5, 6.28, 13.666], [-1.519, 11.634, 13.668], [-6.19, 8.941, 13.58], [3.099, 3.54, 13.626], [-3.114, 7.157, 13.66], [-1.547, 9.834, 13.711], [-1.558, 4.477, 13.579], [-0.032, 7.156, 13.678], [1.564, 9.847, 13.566], [0.01, 1.79, 13.715], [1.525, 4.458, 13.617], [3.098, 7.193, 13.626], [-6.176, 7.176, 13.614], [-4.658, 9.821, 13.749], [4.695, 4.454, 13.677], [-4.649, 8.05, 11.936], [-3.102, 10.732, 11.972], [-3.097, 5.367, 11.936], [-1.562, 8.061, 11.964], [0.011, 10.727, 11.964], [-1.548, 2.677, 11.967], [-0.011, 5.37, 11.969], [1.55, 8.058, 11.974], [0.011, -0.004, 11.972], [1.55, 2.688, 11.967], [3.098, 5.368, 11.989], [-4.653, 6.261, 10.321], [-3.097, 8.951, 10.312], [-3.099, 3.574, 10.331], [-1.543, 6.265, 10.322], [0.0, 8.948, 10.33], [4.647, 6.261, 10.325], [0.003, 3.579, 10.33], [1.557, 6.262, 10.33], [-1.556, 11.632, 10.327], [-6.202, 8.947, 10.316], [3.098, 3.581, 10.325], [-3.097, 7.159, 10.321], [-1.55, 9.842, 10.332], [-1.547, 4.473, 10.315], [0.006, 7.158, 10.328], [1.546, 9.838, 10.313], [-0.003, 1.788, 10.329], [1.552, 4.475, 10.324], [3.102, 7.155, 10.326], [-6.207, 7.156, 10.322], [-4.65, 9.846, 10.331], [4.643, 4.474, 10.331], [-4.65, 8.053, 8.665], [-3.1, 10.738, 8.665], [-3.1, 5.369, 8.665], [-1.55, 8.053, 8.665], [0.0, 10.738, 8.665], [-1.55, 2.684, 8.665], [0.0, 5.369, 8.665], [1.55, 8.053, 8.665], [0.0, 0.0, 8.665], [1.55, 2.684, 8.665], [3.1, 5.369, 8.665], [-4.65, 6.264, 6.991], [-3.1, 8.948, 6.991], [-3.1, 3.579, 6.991], [-1.55, 6.264, 6.991], [-0.0, 8.948, 6.991], [4.649, 6.264, 6.991], [-0.0, 3.579, 6.991], [1.549, 6.264, 6.991], [-1.55, 11.632, 6.991], [-6.2, 8.948, 6.991], [3.099, 3.579, 6.991], [-3.099, 7.159, 6.991], [-1.549, 9.843, 6.991], [-1.549, 4.474, 6.991], [0.001, 7.159, 6.991], [1.55, 9.843, 6.991], [0.001, 1.79, 6.991], [1.55, 4.474, 6.991], [3.1, 7.159, 6.991], [-6.199, 7.159, 6.991], [-4.649, 9.843, 6.991], [4.65, 4.474, 6.991], [-4.649, 8.054, 5.5], [-3.1, 10.738, 5.5], [-3.1, 5.369, 5.5], [-1.55, 8.054, 5.5], [0.0, 10.738, 5.5], [-1.55, 2.685, 5.5], [0.0, 5.369, 5.5], [1.55, 8.054, 5.5], [0.0, 0.0, 5.5], [1.55, 2.685, 5.5], [3.1, 5.369, 5.5], [3.54, 7.636, 15.807], [6.924, 10.27, 15.759], [1.798, 9.673, 15.719], [4.773, 12.309, 15.696], [-0.046, 11.806, 15.689], [2.884, 14.43, 15.715], [-2.277, 13.805, 15.75], [1.16, 16.488, 15.804], [6.202, 8.012, 15.734], [3.08, 5.366, 14.906], [4.366, 9.912, 15.65], [0.963, 7.294, 15.644], [2.364, 12.05, 15.669], [-0.75, 9.37, 15.71], [0.294, 14.216, 15.649], [-2.434, 11.408, 15.63], [5.251, 9.054, 17.81], [2.191, 6.315, 17.693], [3.336, 11.036, 17.737], [0.226, 8.367, 17.798], [1.384, 13.098, 17.728], [-1.698, 10.395, 17.804], [-0.53, 15.08, 17.814], [-3.663, 12.438, 17.69], [4.692, 6.73, 17.858], [7.784, 9.346, 17.862], [2.708, 8.694, 17.848], [5.87, 11.382, 17.74], [0.804, 10.731, 17.753], [3.918, 13.404, 17.748], [-1.146, 12.753, 17.726], [2.017, 15.437, 17.843], [3.728, 7.711, 19.889], [6.827, 10.396, 19.889], [1.79, 9.724, 19.889], [4.89, 12.409, 19.889], [-0.147, 11.738, 19.889], [2.953, 14.422, 19.889], [-2.084, 13.751, 19.889], [1.015, 16.436, 19.889], [6.246, 8.047, 19.889], [3.146, 5.362, 19.889], [4.309, 10.06, 19.889], [1.209, 7.376, 19.889], [2.371, 12.073, 19.889], [-0.728, 9.389, 19.889], [0.434, 14.087, 19.889], [-2.666, 11.402, 19.889], [5.277, 9.053, 21.944], [2.178, 6.369, 21.944], [3.34, 11.067, 21.944], [0.24, 8.382, 21.944], [1.403, 13.08, 21.944], [-1.697, 10.396, 21.944], [-0.535, 15.093, 21.944], [-3.634, 12.409, 21.944], [4.696, 6.704, 21.944], [7.796, 9.389, 21.944], [2.759, 8.718, 21.944], [5.859, 11.402, 21.944], [0.822, 10.731, 21.944], [3.921, 13.416, 21.944], [-1.116, 12.744, 21.944], [1.984, 15.429, 21.944]]}, "run_times": ["search of a film's placings with PET-MAD (163 atoms): 134 s on 16 vCPUs (AMD EPYC).", "r²SCAN+rVV10 relaxation of a slab, 5 runs (64 to 163 atoms): 34 to 474 s each on 16 vCPUs (AMD EPYC, Intel Xeon)."]}